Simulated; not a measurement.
{"formula": "SrAgZn11", "space_group": "C2/m", "property": "relaxed structure and formation energy", "method": {"name": "r²SCAN", "program": "dft", "known_error": "On alloys and other crystals with few anions or none in our tests, it missed measured formation enthalpies by 0.05 eV per atom and volumes by 1.5% on average. Its competing phases and elements may have used any of our builds. Put on one zero, their energies agreed within 0.13 meV per atom in nine of ten, but about one magnetic run in fifty ended in another state."}, "notes": ["A learned potential took the relaxation's first steps, and DFT finished it. No distortion of lower symmetry was looked for, except any that an order of spins or orbitals brings, so the crystal may be unstable against one.", "The hull is built from a list of measured and predicted phases of these elements, in the same method. Most of those were relaxed by a learned potential and then loosely by DFT, which in a few left the potential's cell as it was.", "In our tests the cohesive energies of 22 transition metals missed by 0.4 eV per atom on average, and a compound carries its elements' errors in proportion.", "The states at the Fermi level are averaged over about 0.1 eV.", "A label such as Zn1 counts that element's sites, in the structure's order.", "The formation energy is relative to fcc Sr (ferromagnetic in r²SCAN, unlike the real metal; the moments lower that metal by about 8 meV per Sr atom), fcc Ag and hcp Zn.", "Our list of phases has no other structure of this formula, so none was compared."], "values": {"formation_energy_eV_per_atom": -0.123, "energy_above_hull_meV_per_atom": 88, "cohesive_energy_eV_per_atom": 1.73, "band_gap_eV": 0.0, "states_at_fermi_level_per_eV_per_atom": 0.33, "unenhanced_sommerfeld_coefficient_mJ_per_K2_per_mol_of_atoms": 0.77, "density_g_per_cm3": 7.18, "volume_Å3_per_atom": 16.27, "magnetic_order": "none", "dimensions_of_bonding": 3, "is_polar": false, "nearest_neighbours_Å": {"Zn–Zn": 2.57, "Ag–Zn": 2.59, "Sr–Zn": 3.24}, "neighbours": {"Sr": "18 Zn at 3.24 to 3.47 Å and 2 Ag at 3.42 Å", "Ag": "10 Zn (2 at 2.59, 4 at 2.65 and 4 at 2.82 Å) and 2 Sr at 3.42 Å [icosahedron]", "Zn1": "2 Ag at 2.59 Å, 8 Zn (4 at 2.62 and 4 at 2.79 Å) and 2 Sr at 3.43 Å [icosahedron]", "Zn2": "10 Zn at 2.57 to 2.78 Å and 2 Sr at 3.47 Å [icosahedron]", "Zn3": "9 Zn at 2.57 to 3.03 Å, 1 Ag at 2.65 Å and 2 Sr at 3.31 and 3.34 Å [distorted icosahedron]", "Zn4": "12 Zn at 2.57 to 3.22 Å, 1 Ag at 2.82 Å and 1 Sr at 3.24 Å"}, "lowest_mixture_of_other_formulas": [{"formula": "Sr4Zn51", "space_group": "R-3", "share_of_atoms": 0.89, "formation_energy_eV_per_atom": -0.219, "structure_is_from": "the Materials Project"}, {"formula": "SrAg8Zn4", "space_group": "I4/mmm", "share_of_atoms": 0.069, "formation_energy_eV_per_atom": -0.135, "structure_is_from": "OQMD"}, {"formula": "SrAg5", "space_group": "P6/mmm", "share_of_atoms": 0.042, "formation_energy_eV_per_atom": -0.181, "structure_is_from": "the Materials Project"}], "energy_above_that_mixture_meV_per_atom": 88}, "structure": {"cell": {"a": 5.172, "b": 12.888, "c": 6.846, "beta": 112}, "sites": [["Sr", "2a", 0, 0, 0], ["Ag", "2c", 0, 0, 0.5], ["Zn", "2d", 0, 0.5, 0.5], ["Zn", "4e", 0.25, 0.25, 0], ["Zn", "8j", 0.109, 0.3825, 0.228], ["Zn", "8j", 0.1855, 0.1797, 0.3565]], "relaxed_in": "r²SCAN", "before_relaxation": {"source": "a calculated one from the Alexandria database", "space_group": "C2/m", "cell": {"a": 5.329, "b": 12.97, "c": 6.92, "beta": 112.05}, "sites": [["Sr", "2a", 0, 0, 0], ["Ag", "2c", 0, 0, 0.5], ["Zn", "2d", 0, 0.5, 0.5], ["Zn", "4e", 0.25, 0.25, 0], ["Zn", "8j", 0.1064, 0.3848, 0.224], ["Zn", "8j", 0.184, 0.1794, 0.3556]]}}, "notes_on_the_results": {"notes": ["No lower state came from starting with parallel spins."]}, "run_times": {"relaxation_and_ground_state": ["The learned potential PET-MAD, first guess at the structure, which DFT may not use (13 atoms): 11 s on 4 vCPUs (Intel Xeon).", "r²SCAN single point, 2 runs (13 atoms): 12 s (48 k-points, spin-polarised) and 31 s (192 k-points, light settings) on 4 vCPUs.", "r²SCAN single point, 3 runs (13 atoms): from 12 s (192 k-points, spin-polarised, light settings) to 20 s (450 k-points) on 16 vCPUs, summing to 48 s.", "r²SCAN relaxation, 2 runs (13 atoms): 18 s (192 k-points, 5 steps) and 20 s (450 k-points, 4 steps) on 16 vCPUs.", "r²SCAN single point with band energies (13 atoms, 240 k-points, bands at 338 k-points): 13 s on 16 vCPUs (AMD EPYC).", "Together these used 30 vCPU-minutes."]}}